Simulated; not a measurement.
{"formula": "Ni2ZnGe", "space_group": "Fm-3m", "property": "electron–phonon coupling and superconductivity", "method": {"name": "Harmonic phonons and their coupling to the electrons by linear response in r²SCAN, without spin–orbit coupling, and then the isotropic Eliashberg equations, with an assumed μ* of 0.13, the conventional value (arXiv:cond-mat/9604124), which we take at the phonons' root mean square energy", "program": "dft", "known_error": "In our tests on 39 superconductors it gave 0.3 to 5.5 times the measured transition temperature, and typically 1.3 times, on 20 its λ was typically 1.5 times the value inferred from experiment, and a few metals that hardly superconduct, or don't, got transitions of up to 12 K."}, "notes": ["The mesh of phonons stands for a supercell 12 Å wide. The electrons' smearing of 0.4 eV, with which the phonons were calculated, can hide a weak charge-density wave. For the sums over the Fermi surface, the phonons and their coupling were interpolated onto a much denser mesh.", "In our test, V and two compounds of Ni got three to five times their measured transitions, and other crystals that are rich in V, Cr or Ni may too.", "Our own script gets the gap at 0 K, which is Δ and not 2Δ, from the isotropic transition by Mitrović's fit, the coherence length from that gap, and the penetration depth from λ and the plasma energy, as means over directions for a crystal without defects."], "values": {"electron_phonon_coupling_lambda": 0.61, "lambda_by_the_element_that_moves": {"Ni": 0.38, "Zn": 0.13, "Ge": 0.1}, "three_lowest_branches_share_of_lambda_percent": 65, "most_strongly_coupled_share_of_the_zone_that_gives_half_of_lambda_percent": 36, "superconducting_temperature_K": 1.8, "superconducting_temperature_at_other_mu_star_K": {"0.10": 2.6, "0.16": 1.1}, "superconducting_temperature_anisotropic_K": 2.6, "superconducting_temperature_by_mcmillans_formula_K": 2.0, "superconducting_temperature_by_allen_and_dynes_formula_K": 2.1, "superconducting_gap_meV": 0.27, "gap_spread_percent": 110, "london_penetration_depth_nm": 36, "coherence_length_nm": 340, "sommerfeld_coefficient_with_phonon_enhancement_mJ_per_K2_per_mol_of_formula_units": 6.7, "states_of_both_spins_at_fermi_level_per_eV_per_atom": 0.44, "plasma_energy_eV": 7.0, "root_mean_square_fermi_speed_1e6_m_per_s": 0.71, "coupling_weighted_logarithmic_mean_phonon_energy_meV": 10, "coupling_weighted_root_mean_square_phonon_energy_meV": 14, "lambda_times_mean_square_phonon_energy_meV2": 110, "phonon_energy_below_which_half_of_lambda_lies_meV": 11, "highest_phonon_energy_meV": 31}, "structure": {"cell": {"a": 5.736}, "sites": [["Ni", "8c", 0.25, 0.25, 0.25], ["Zn", "4a", 0, 0, 0], ["Ge", "4b", 0.5, 0.5, 0.5]], "relaxed_in": "r²SCAN", "starting_structure": "a calculated one from the Materials Project"}, "ground_state": {"method": "r²SCAN", "program": "dft", "energy_above_hull_meV_per_atom": 49, "magnetic_order": "none"}, "notes_on_the_results": {"notes": ["The anisotropic transition temperature is from equations that let the gap vary over the Fermi surface, and follow the density of states away from the Fermi level. At a quarter of that temperature, the middle 90% of the states at the Fermi level have gaps of 0.12 to 0.47 meV, a spread of 106% of their mean.", "With an eighth of the points on the mesh for the Fermi surface, λ comes out within 1%, and the transition within 0.1 K. The full mesh's density of states is within 3% of the converged one. The phonons' own mesh wasn't refined. The phonons were calculated directly at none of the wavevectors that would double the primitive cell, so an instability there could be missed."]}, "run_times": {"this_property": ["r²SCAN single point (4 atoms, 6×6×6 k-mesh): 4 s on 4 vCPUs (Intel Xeon Platinum 8375C).", "r²SCAN relaxation, 2 runs (4 atoms, 4 steps): 4 s (9×9×9 k-mesh) and 17 s (16×16×16 k-mesh) on 4 vCPUs (Intel Xeon).", "r²SCAN DFPT electron–phonon coupling with its ground state, Boltzmann resistivity and Eliashberg equations (4 atoms, 9×9×9 k-mesh, 3×3×3 q-mesh, 24×24×24 fine k- and q-mesh): 18 min on 16 vCPUs (Intel Xeon).", "Together these used 4.9 vCPU-hours."]}}